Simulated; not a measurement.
{"formula": "CaAlO(BO3)", "space_group": "Ccc2", "property": "point defect", "of": {"defect": "Be on B's site"}, "method": {"name": "HSE06 supercell at one k-point, with the atoms held where r²SCAN left them after a search in PBEsol, and corrected for its size", "program": "VASP 6.6.1, with our DFT code for the band gap and the permittivities, and pydefect 0.10.1 for the correction", "known_error": "Only two deep acceptors' levels were checked, which were 0.06 and 0.13 eV deeper than measured."}, "notes": ["Charges from +3 to −1 were calculated, in a supercell of 84 atoms whose images lie 10.1 Å apart. There, at one mean-value k-point, away from Γ, VASP relaxed 18 defect structures with PBEsol, and then, with r²SCAN, the best at each charge that the defect held. A relaxation stops, often at its first step in the second functional, once it is predicted to gain under 4 meV more in the first or 8 meV in the second, and that gain is counted. One that runs out of steps may have up to 50 meV left. The size correction (after Kumagai and Oba) uses a static permittivity of 5.4 to 8.5 by axis.", "The remaining notes are on the crystal's structure and ground state.", "The gap in r²SCAN is typically 20 to 30% too narrow, by our tests."], "caution": "Some of these results are doubtful; see the notes after them.", "structure": {"cell": {"a": 8.259, "b": 15.232, "c": 5.751}, "sites": [["Ca", "8d", 0.1426, 0.093, 0], ["Al", "8d", 0.0136, 0.294, 0.2713], ["B", "8d", 0.2368, 0.39, 0.5342], ["O", "8d", 0.0316, 0.2332, 0.018], ["O", "8d", 0.131, 0.0579, 0.5632], ["O", "8d", 0.1511, 0.3671, 0.7316], ["O", "8d", 0.1881, 0.3611, 0.3169]], "relaxed_in": "r²SCAN", "starting_structure": "a measured one from the Crystallography Open Database"}, "values": {"stable_charges": null, "transition_levels": null}, "ground_state": {"method": "r²SCAN", "program": "our DFT code", "energy_above_hull_meV_per_atom": 10, "magnetic_order": "none"}, "notes_on_the_results": {"notes": ["VASP then ran HSE06 on five of the defect's structures and on the perfect cell, with the atoms held. Those are the states that were stable in r²SCAN or might become so, and the hybrid hasn't tested any other charge. The valence-band top is the perfect cell's highest level, moved by r²SCAN's step from its k-point to the true top, and the gap of 6.6 eV is HSE06's by our DFT code.", "Its levels in HSE06 aren't settled, since not every run finished soundly.", "Counting from the valence-band top, the study from r²SCAN's energies, in the same gap, has (+2/+1) at 1.14 eV; (+1/0) at 1.16 eV; (0/−1) at 1.77 eV.", "These further numbers aren't settled. By HSE06's own states, at +2, +1, 0 and −1, (+2/+1) lies 1.12 eV above the valence-band top, (+1/0) lies 1.39 eV above the valence-band top and (0/−1) lies 1.67 eV above the valence-band top."]}, "run_times": {"this_property": ["Our DFT code, r²SCAN single point (28 atoms, 24 k-points): 9 s on 4 vCPUs (AMD EPYC).", "Our DFT code, HSE06 single point (28 atoms, 24 k-points): 47 s on 16 vCPUs (AMD EPYC).", "Our DFT code, r²SCAN single point with band energies (28 atoms, 48 k-points, bands at 4 k-points): 24 s on 4 vCPUs (AMD EPYC).", "Our DFT code, r²SCAN DFPT Γ-point phonons, permittivity and Born charges with their ground state (28 atoms, 24 k-points, further k-points of its own for the field's response): 74 s on 16 vCPUs (AMD EPYC).", "pydefect, finite-size charge corrections, 23 runs: 2 to 4 s each on 4 vCPUs (AMD EPYC), summing to 55 s.", "Its runs, timed or not, include those on the perfect crystal, and the semilocal search for the defect's structures."]}}